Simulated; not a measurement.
{"formula": "FeP2TeO8", "space_group": "P-1", "property": "electronic permittivity and Born charges", "method": {"name": "HSE06 perturbation theory, with the ions held, on the structure from r²SCAN+U (U = 2.5 eV on Fe), in its magnetic order", "program": "dft", "known_error": "In our tests of HSE06 on 15 magnetic insulators, beside four in which it gave no value or didn't finish, the electronic permittivity was typically 6% from the measured one, and no crystal's mean error was much over 10%, except in two compounds of Eu, whose values were 20 and 51% too high."}, "notes": ["The indices and the reflectance, at normal incidence, hold well below the gap and above the vibrations, and the polarisability is by Clausius and Mossotti's relation. A single permittivity is a mean over directions, and the single index and the reflectance follow from the mean electronic permittivity. The principal indices are listed lowest first, and the birefringence is their spread.", "Tensors have x along a and y in the plane of a and b, and a Born tensor is that of the atom at its site's listed position, with a row for each direction of the field. An element's sites are numbered in the structure's order.", "The structure's stability wasn't tested in HSE06.", "The values leave out spin–orbit coupling.", "The remaining notes are on the crystal's structure and ground state.", "In our tests on oxides, the gap in r²SCAN with a U missed measured ones by 0.5 eV on average, and was about as often too wide as too narrow.", "r²SCAN+U can choose the wrong magnetic order, or give one to a crystal that really has none."], "caution": "The crystal's structure or ground state is in some doubt; see the notes after the results.", "values": {"electronic_permittivity": 2.97, "refractive_index": 1.72, "principal_refractive_indices": [1.646, 1.746, 1.776], "birefringence": 0.13, "reflectance_below_the_gap": 0.071, "electronic_polarisability_Å3_per_formula_unit": 16.0, "electronic_permittivity_tensor": [[3.02, -0.1, 0.1], [-0.1, 2.83, 0.14], [0.1, 0.14, 3.06]], "born_charges_e": [{"site": "Fe", "mean": 2.49, "tensor": [[2.36, 0.05, -0.09], [-0.29, 2.23, -0.22], [-0.37, 0.16, 2.89]]}, {"site": "P1", "mean": 3.79, "tensor": [[4.54, 0.25, -0.58], [0.36, 2.4, 0.14], [0.4, 0.35, 4.45]]}, {"site": "P2", "mean": 3.69, "tensor": [[3.1, -0.58, 0.65], [0.51, 3.93, 0.44], [0.14, -0.04, 4.05]]}, {"site": "Te", "mean": 4.66, "tensor": [[5.1, -0.33, 0.8], [-0.47, 4.22, 0.84], [0.91, 0.74, 4.67]]}, {"site": "O1", "mean": -1.87, "tensor": [[-1.2, -0.03, 0.03], [0.03, -0.94, -0.33], [0.02, -0.33, -3.47]]}, {"site": "O2", "mean": -2.03, "tensor": [[-3.41, -0.29, -1.39], [-0.37, -0.74, -0.16], [-1.48, -0.05, -1.94]]}, {"site": "O3", "mean": -1.78, "tensor": [[-1.83, 0.41, -0.68], [0.23, -2.13, 0.36], [-0.51, 0.3, -1.39]]}, {"site": "O4", "mean": -1.94, "tensor": [[-1.06, 0.34, -0.13], [-0.19, -3.51, -0.87], [-0.2, -1.1, -1.25]]}, {"site": "O5", "mean": -1.92, "tensor": [[-1.87, -0.07, -0.79], [-0.12, -0.87, -0.18], [-0.75, -0.04, -3.01]]}, {"site": "O6", "mean": -1.83, "tensor": [[-1.74, 0.06, 0.71], [0.54, -2.15, -0.05], [0.58, 0.08, -1.58]]}, {"site": "O7", "mean": -1.61, "tensor": [[-1.86, 0.34, 0.86], [0.15, -1.32, -0.15], [0.81, -0.22, -1.64]]}, {"site": "O8", "mean": -1.67, "tensor": [[-2.13, -0.14, 0.6], [-0.37, -1.11, 0.19], [0.44, 0.15, -1.77]]}]}, "structure": {"cell": {"a": 4.919, "b": 7.071, "c": 9.824, "alpha": 88.55, "beta": 82.3, "gamma": 88.82}, "sites": [["Fe", "2i", 0.0709, 0.1864, 0.2717], ["P", "2i", 0.1077, 0.7498, 0.3957], ["P", "2i", 0.3628, 0.7204, 0.9121], ["Te", "2i", 0.4121, 0.2822, 0.8037], ["O", "2i", 0.1101, 0.7498, 0.5479], ["O", "2i", 0.1812, 0.2902, 0.6373], ["O", "2i", 0.2153, 0.8826, 0.8491], ["O", "2i", 0.262, 0.5364, 0.8451], ["O", "2i", 0.2767, 0.6975, 0.0699], ["O", "2i", 0.2417, 0.9245, 0.3178], ["O", "2i", 0.3175, 0.5904, 0.3292], ["O", "2i", 0.3275, 0.2671, 0.1104]], "relaxed_in": "r²SCAN+U (U = 2.5 eV on Fe)", "starting_structure": "a calculated one from the Materials Project"}, "ground_state": {"method": "r²SCAN+U", "program": "dft", "energy_above_hull_meV_per_atom": 46, "magnetic_order": "antiferromagnetic"}, "notes_on_the_results": {"notes": ["The remaining notes are on the crystal's structure and ground state.", "The crystal's relaxation moved far from the starting structure."]}, "run_times": {"this_property": ["HSE06 single point (48 atoms, 8 k-points, spin-polarised): 17 min on 16 vCPUs (AMD EPYC).", "HSE06 DFPT permittivity and Born charges with their ground state (48 atoms, 8 k-points, further k-points of its own for the field's response, spin-polarised): 25 min on 32 vCPUs (AMD EPYC).", "Together these used 18 vCPU-hours."]}}